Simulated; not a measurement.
{"formula": "TlPdH2F8", "space_group": "P-1", "property": "refractive index and optical absorption", "method": {"name": "r²SCAN+rVV10 by independent particles, moved to HSE06's gap, without excitons, local fields, phonons or spin–orbit coupling", "program": "dft", "known_error": "We have no test on magnets, and in our tests on 54 other crystals with direct gaps over 1.2 eV, it missed the refractive index measured below the gap by 3% on average."}, "notes": ["Spin–orbit coupling, which is left out, may change the gap and this spectrum.", "The onsets share the error of HSE06's gap. In our one test on a magnet of a 4d or 5d metal HSE06's gap was about 2 eV wider than the measured one, and in 44 magnetic insulators of 3d metals it missed by 0.7 eV on average.", "The remaining notes are on the crystal's structure and ground state.", "Without a U, the gap in r²SCAN+rVV10 of a compound with moments on an open d shell can be several times too narrow.", "r²SCAN+rVV10 can choose the wrong magnetic order, or give one to a crystal that really has none."], "structure": {"cell": {"a": 3.414, "b": 4.819, "c": 9.066, "alpha": 74.33, "beta": 80.84, "gamma": 69.29}, "sites": [["Tl", "1a", 0, 0, 0], ["Pd", "1g", 0, 0.5, 0.5], ["H", "2i", 0.0145, 0.7375, 0.7426], ["F", "2i", 0.0824, 0.4688, 0.2844], ["F", "2i", 0.0928, 0.9133, 0.7676], ["F", "2i", 0.37, 0.3027, 0.9604], ["F", "2i", 0.4234, 0.7752, 0.4633]], "relaxed_in": "r²SCAN+rVV10", "starting_structure": "a calculated one from the Alexandria database"}, "values": {"refractive_index_at_long_wavelengths": 1.77, "electronic_permittivity": 3.14, "refractive_index_at_589_nm": 1.86, "refractive_index_at_589_nm_by_polarisation": {"at 48° from c": 1.67, "at 40° from b": 1.74, "at 4° from a": 2.13}, "birefringence_at_long_wavelengths": 0.331, "birefringence_at_589_nm": 0.468, "abbe_number": null, "onset_of_direct_absorption_at_1_per_μm_eV": 2.86, "onset_above_band_gap_eV": 0.25, "onset_of_direct_absorption_at_10_per_μm_eV": 2.98, "direct_absorption_at_589_nm_per_μm": 0, "efficiency_of_an_ideal_solar_cell_0.5_μm_thick_by_direct_absorption_percent": 6.0}, "ground_state": {"method": "r²SCAN+rVV10", "program": "dft", "energy_above_hull_meV_per_atom": 68, "magnetic_order": "antiferromagnetic"}, "notes_on_the_results": {"notes": ["Every transition is moved up by 1.54 eV, which makes the least direct gap 2.68 eV, as in HSE06. The band gap in HSE06 is 2.61 eV, and without phonons nothing is absorbed between the two.", "The transition across r²SCAN+rVV10's least direct gap is forbidden or nearly so: its Kane energy 2|p|²/m is under 0.01 eV. The first transition at that point whose mean Kane energy is 1 eV or more lies 3.05 eV higher.", "Some polarisation reaches 1 per μm at 2.83 eV, and each has done so by 3.89 eV. But they don't all reach it at once until 4.07 eV.", "Up to 10 eV, the mean ε₂, smoothed by 0.1 eV, has peaks of 2.3 at 3.1 eV, 1.2 at 4.1 eV, 2.3 at 5.8 eV and 3.5 at 7.5 eV.", "The mean index rises by 0.1095 from 656 to 486 nm, for an Abbe number of 7.8, which doesn't count, since the crystal absorbs at or near those wavelengths.", "Sunlight (AM1.5G) offers 4.9 mA/cm² above the band gap of 2.61 eV, of which a film 500 nm thick on a mirror, with no reflection at its front, absorbs 2.8 by direct transitions. With only the radiative loss of a perfect absorber with that gap, a film's efficiency would be 6.0%. That is as uncertain as the absorption near the edge.", "The shift exceeds the gap that it corrects, so the strength of the absorption near the edge is uncertain. Where that absorption is strong, the index is uncertain too, even at long wavelengths. In a magnet one shift for all transitions is crude, and those within an ion's own shell, which colour many such crystals, are missing. Local fields would lower the index and the absorption most for light polarised perpendicular to its layers. In our tests on four layered semiconductors, that index less the one within the layers was 0.2 to 0.6 too high, so a large birefringence may be half the real one, and a small one many times too small or of the wrong sign. With Tl, spin–orbit coupling could lower the edge by anything from almost nothing to about 1.2 eV, and no value from this spectrum is corrected for that. If p, d or f levels of Tl form a band edge, spin–orbit coupling mixes them, which can brighten a weak or forbidden transition, though not one that parity forbids, and can shrink the spread between polarisations."]}, "run_times": {"this_property": ["HSE06 single point with band energies (24 atoms, 30 k-points, bands at 8 k-points, spin-polarised): 1.9 min on 16 vCPUs (Intel Xeon).", "r²SCAN+rVV10 single point with independent-particle optics (24 atoms, 160 k-points, 162 bands, k·p interpolation between the k-points, spin-polarised): 2.8 min on 16 vCPUs (Intel Xeon).", "r²SCAN+rVV10 single point with independent-particle optics (24 atoms, 160 k-points, 1 k-point for the optics, 40 empty bands, spin-polarised): 83 s on 16 vCPUs (Intel Xeon).", "Together these used 97 vCPU-minutes."]}}